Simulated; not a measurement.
{"formula": "NaTmP2O7", "space_group": "C2", "property": "band gap", "method": {"name": "HSE06, without phonons or spin–orbit coupling", "program": "our DFT code"}, "notes": ["Real 4f levels can lie within the gap, and absorb light below it.", "Coordinates of k are in the reciprocal axes of the conventional cell.", "The remaining notes are on the crystal's structure and ground state.", "Tm is calculated as trivalent, with its 4f electrons held in the core, so their moment and levels are left out. Its PAW file is pslibrary's, regenerated with an added f projector that was set by agreement with VASP.", "Tm's empty 4f level may really lie below the conduction band, and narrow the gap."], "values": {"band_gap_eV": 7.36, "gap_type": "indirect", "valence_top_at": "zone-boundary point k = (0, 0, 0.5)", "conduction_bottom_at": "Γ", "least_direct_gap_eV": 7.62, "least_direct_gap_at": "Γ"}, "structure": {"cell": {"a": 6.874, "b": 8.813, "c": 4.696, "beta": 101.51}, "sites": [["Na", "2a", 0, 0, 0], ["Tm", "2a", 0, 0.6162, 0], ["P", "4c", 0.2033, 0.2874, 0.4182], ["O", "2b", 0, 0.2269, 0.5], ["O", "4c", 0.1473, 0.7979, 0.2972], ["O", "4c", 0.1673, 0.439, 0.265], ["O", "4c", 0.2479, 0.6622, 0.7799]], "relaxed_in": "r²SCAN", "starting_structure": "a calculated one from the Alexandria database"}, "ground_state": {"method": "r²SCAN", "program": "our DFT code", "energy_above_hull_meV_per_atom": 18, "band_gap_eV": 6.2, "magnetic_order_without_4f_moments": "none"}, "notes_on_the_results": {"on_the_method": {"known_error": "In our tests on 19 crystals other than halides to which it gave over 6 eV, HSE06 missed the measured gap, mostly an edge of absorption, by 0.65 eV on average, and was usually too narrow."}}, "run_times": {"this_property": ["Our DFT code, HSE06 single point with band energies (11 atoms, 36 k-points, bands at 4 k-points): 37 s on 16 vCPUs (Intel Xeon)."]}}